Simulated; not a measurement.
{"material": "amorphous ZrO₂ on Ga₂AsP", "family": "amorphous insulators on silicon, germanium and other cubic channels", "design": {"channel": "Ga2AsP", "host": "Zr", "guest": "Zr", "share": 0.3, "nitrogen": 0}, "what": "one periodic stack of amorphous ZrO₂ and Ga₂AsP(001), with two interfaces", "formula": "Ga48Zr40As20O92P20", "method": "A stack is periodic, with two abrupt interfaces on Ga₂AsP(001), and has no native oxide, interlayer, hydrogen or fixed charge. Both of the channel's faces end in Ga. The insulator has just enough extra anions to take the electrons of the faces' cut bonds. The channel is an unstrained, ordered cell of eight atoms, and not a random alloy. The insulator was melted and quenched between the faces by the learned potential PET-MAD, with every mass set to 25 u, under restraints that keep the channel whole, its back bonds free of anions, the anions apart and the film unpolarised. Then r²SCAN relaxed it for up to about eight steps at one k-point, with the channel's inner planes held, and lined up the two sides by the potentials at their atoms. The insulator's edges are medians over 6 cells of the glass alone, which PET-MAD quenched and r²SCAN relaxed. They are from PBE0 with 1/ε∞ of exact exchange, in one snapshot of PET-MAD's zero-point and 300 K vibrations. The channel's edges are HSE06's at r²SCAN's lattice, with the valence edge raised as spin–orbit coupling raises r²SCAN's. The code is our DFT code, but for the channel's lattice and spin–orbit shift and the glass's ε∞, which are VASP's.", "check_against_measurements": {"summary": "This method failed its check, against internal photoemission from one group on 12 channels and photoemission from seven groups on silicon. Between channels, a change in the insulator's conduction edge over the channel's valence edge was 0.68 eV off (root mean square), where 0.5 was allowed and predicting no change gives 0.70. A change of insulator was 0.69 eV off for electrons, against 0.64, and 0.87 for holes, against 0.92. Without silica, both were about twice as far off as predicting no change. Against internal photoemission, the conduction edges of insulators other than silica lay 0.5 eV too low on silicon, on average, and 0.5 eV too high on germanium. Barriers for holes were 0.7 eV too high on average, and Al₂O₃'s and HfO₂'s on silicon 0.9 to 2.3 eV too high. Nine of the alloy channels weren't compared, SiGe among them. The channel's gap, which the barrier for electrons subtracts, is unchecked, as are the density, the permittivity and the bonds.", "properties": {}}, "caveats": ["The potential feels no long-range field, and it sets where the ions near the interface end up, and so the interface's dipole. Melting eight pairs again in r²SCAN moved their mean barriers by up to 0.7 eV, and the standard errors leave that out.", "A stack has a gap if r²SCAN gives it over 0.3 eV at its one k-point. The others are averaged in, and the mean is unsound if they are the majority.", "By our own rule, a cell is partly crystallised if its cations' strongest Bragg peak is over half a perfect crystal's. Glassy ones have 0.15 to 0.4 of it, and some lie between.", "The hybrid's gaps of these glasses can miss those of real films by about 2 eV either way. Silica's is 9.9 eV against a measured 8.9 (Afanas'ev and Stesmans, 2000)."], "this_stack": {"electron_barrier_ev": 0.961, "hole_barrier_ev": 2.672, "r2scan_gap_at_one_k_point_ev": 1.905}, "mean_of_all_stacks": {"electron_barrier_ev": 1.178, "hole_barrier_ev": 2.454, "percent_with_a_gap": 100.0}, "partly_crystallised": false, "strongest_bragg_peak_of_the_cations": 0.295, "mean_atom_of_the_channel_faces": {"bonds_to_insulator_anions": 2.0, "bonds_to_insulator_cations": 0.062, "bonds_along_the_face": 0.0, "share_with_under_four_bonds": 0.062}, "largest_force_left_ev_angstrom": 0.024, "quench_ps": 13.8, "structure_from_learned_potential": {"lattice_angstrom": [[11.115, 0.0, 0.0], [0.0, 11.115, 0.0], [0.0, 0.0, 30.38]], "sites_fractional": [["Ga", 0.0549, 0.0456, 0.4575], ["Ga", 0.2833, 0.2671, 0.453], ["Ga", 0.9688, 0.4727, 0.4438], ["Ga", 0.2674, 0.7664, 0.4651], ["Ga", 0.4727, 0.976, 0.4548], ["Ga", 0.7643, 0.268, 0.4786], ["Ga", 0.512, 0.48, 0.4471], ["Ga", 0.7033, 0.7177, 0.4659], ["P", 0.1324, 0.3769, 0.4118], ["As", 0.3842, 0.1257, 0.4065], ["P", 0.1339, 0.879, 0.4159], ["As", 0.3739, 0.6248, 0.4143], ["P", 0.6425, 0.3593, 0.4089], ["As", 0.8809, 0.1383, 0.4204], ["P", 0.6247, 0.8679, 0.4165], ["As", 0.8679, 0.6398, 0.4133], ["Ga", 0.0035, 0.2483, 0.3667], ["Ga", 0.2461, 0.0006, 0.3657], ["Ga", 0.0085, 0.758, 0.3679], ["Ga", 0.2488, 0.5071, 0.3659], ["Ga", 0.5126, 0.2528, 0.3637], ["Ga", 0.7528, 0.0024, 0.3711], ["Ga", 0.5034, 0.7475, 0.3673], ["Ga", 0.7466, 0.5012, 0.3658], ["P", 0.125, 0.125, 0.3201], ["As", 0.375, 0.375, 0.3201], ["P", 0.125, 0.625, 0.3201], ["As", 0.375, 0.875, 0.3201], ["P", 0.625, 0.125, 0.3201], ["As", 0.875, 0.375, 0.3201], ["P", 0.625, 0.625, 0.3201], ["As", 0.875, 0.875, 0.3201], ["Ga", 0.0044, 0.0, 0.2744], ["Ga", 0.2456, 0.25, 0.2744], ["Ga", 0.0044, 0.5, 0.2744], ["Ga", 0.2456, 0.75, 0.2744], ["Ga", 0.5044, 0.0, 0.2744], ["Ga", 0.7456, 0.25, 0.2744], ["Ga", 0.5044, 0.5, 0.2744], ["Ga", 0.7456, 0.75, 0.2744], ["P", 0.125, 0.375, 0.2287], ["As", 0.375, 0.125, 0.2287], ["P", 0.125, 0.875, 0.2287], ["As", 0.375, 0.625, 0.2287], ["P", 0.625, 0.375, 0.2287], ["As", 0.875, 0.125, 0.2287], ["P", 0.625, 0.875, 0.2287], ["As", 0.875, 0.625, 0.2287], ["Ga", 0.0044, 0.25, 0.1829], ["Ga", 0.2456, 0.0, 0.1829], ["Ga", 0.0044, 0.75, 0.1829], ["Ga", 0.2456, 0.5, 0.1829], ["Ga", 0.5044, 0.25, 0.1829], ["Ga", 0.7456, 0.0, 0.1829], ["Ga", 0.5044, 0.75, 0.1829], ["Ga", 0.7456, 0.5, 0.1829], ["P", 0.125, 0.125, 0.1372], ["As", 0.375, 0.375, 0.1372], ["P", 0.125, 0.625, 0.1372], ["As", 0.375, 0.875, 0.1372], ["P", 0.625, 0.125, 0.1372], ["As", 0.875, 0.375, 0.1372], ["P", 0.625, 0.625, 0.1372], ["As", 0.875, 0.875, 0.1372], ["Ga", 0.0035, 0.0034, 0.0941], ["Ga", 0.2521, 0.2474, 0.0897], ["Ga", 0.9993, 0.5041, 0.0875], ["Ga", 0.2468, 0.7459, 0.0932], ["Ga", 0.5013, 0.0115, 0.0893], ["Ga", 0.7412, 0.2542, 0.0907], ["Ga", 0.5062, 0.5021, 0.0886], ["Ga", 0.7462, 0.7487, 0.0903], ["P", 0.1289, 0.3677, 0.0425], ["As", 0.3842, 0.1398, 0.0378], ["P", 0.128, 0.8773, 0.0535], ["As", 0.3707, 0.629, 0.0422], ["P", 0.6306, 0.3798, 0.0409], ["As", 0.88, 0.1315, 0.0483], ["P", 0.6269, 0.8841, 0.0458], ["As", 0.8709, 0.6332, 0.0389], ["Ga", 0.0349, 0.2131, 0.9995], ["Ga", 0.2448, 0.9935, 0.0056], ["Ga", 0.999, 0.7852, 0.003], ["Ga", 0.2594, 0.4806, 0.9976], ["Ga", 0.5016, 0.2912, 0.986], ["Ga", 0.7737, 0.9873, 0.0038], ["Ga", 0.4794, 0.7882, 0.0032], ["Ga", 0.7673, 0.4822, 0.9911], ["O", 0.4334, 0.8835, 0.6814], ["O", 0.9142, 0.747, 0.7906], ["O", 0.0946, 0.7634, 0.9559], ["Zr", 0.0299, 0.8355, 0.6482], ["O", 0.5691, 0.6111, 0.7765], ["Zr", 0.1377, 0.6889, 0.9016], ["O", 0.736, 0.8534, 0.7481], ["O", 0.0034, 0.9671, 0.7934], ["O", 0.9433, 0.8755, 0.5897], ["O", 0.4885, 0.1741, 0.8154], ["Zr", 0.3563, 0.8955, 0.6194], ["O", 0.9608, 0.0127, 0.6616], ["O", 0.2224, 0.8608, 0.7714], ["O", 0.2829, 0.5243, 0.6448], ["O", 0.0837, 0.9692, 0.8907], ["O", 0.4044, 0.3696, 0.4793], ["O", 0.9041, 0.9057, 0.9772], ["Zr", 0.33, 0.4813, 0.899], ["O", 0.7361, 0.934, 0.5625], ["Zr", 0.1926, 0.1071, 0.5481], ["Zr", 0.4762, 0.3592, 0.5433], ["O", 0.6591, 0.0188, 0.8207], ["Zr", 0.1962, 0.481, 0.7003], ["Zr", 0.3033, 0.9628, 0.7258], ["O", 0.668, 0.0929, 0.7311], ["O", 0.6953, 0.255, 0.8562], ["O", 0.4245, 0.1133, 0.7037], ["O", 0.6082, 0.7077, 0.6109], ["Zr", 0.7699, 0.7729, 0.5948], ["Zr", 0.852, 0.7301, 0.7245], ["O", 0.3081, 0.2598, 0.5517], ["O", 0.2147, 0.5945, 0.7487], ["O", 0.529, 0.0717, 0.4995], ["O", 0.8621, 0.415, 0.4844], ["O", 0.3195, 0.6892, 0.9109], ["Zr", 0.4717, 0.9878, 0.823], ["O", 0.1731, 0.5115, 0.9435], ["O", 0.5892, 0.2468, 0.9358], ["O", 0.9647, 0.3923, 0.8584], ["O", 0.2705, 0.173, 0.6322], ["O", 0.9118, 0.4282, 0.9701], ["Zr", 0.6193, 0.0672, 0.5519], ["O", 0.4978, 0.5455, 0.8759], ["O", 0.1506, 0.0928, 0.7215], ["O", 0.751, 0.7572, 0.8448], ["O", 0.1158, 0.0727, 0.9791], ["O", 0.0299, 0.0218, 0.5172], ["Zr", 0.9043, 0.0406, 0.5646], ["Zr", 0.0165, 0.1466, 0.7689], ["O", 0.1941, 0.3287, 0.8857], ["O", 0.4698, 0.9135, 0.763], ["Zr", 0.1592, 0.9661, 0.8311], ["O", 0.6465, 0.3569, 0.5116], ["O", 0.2821, 0.3242, 0.8023], ["Zr", 0.1146, 0.4075, 0.821], ["O", 0.6167, 0.4721, 0.5816], ["O", 0.4787, 0.8071, 0.8485], ["O", 0.699, 0.9542, 0.6604], ["Zr", 0.2212, 0.6279, 0.5721], ["O", 0.8513, 0.6072, 0.5868], ["O", 0.4876, 0.0257, 0.6048], ["Zr", 0.0194, 0.404, 0.9209], ["Zr", 0.6142, 0.3993, 0.8908], ["O", 0.0154, 0.5542, 0.7984], ["Zr", 0.9637, 0.034, 0.9298], ["O", 0.5748, 0.2281, 0.579], ["O", 0.124, 0.7784, 0.842], ["O", 0.3577, 0.8965, 0.9758], ["O", 0.9343, 0.209, 0.7036], ["O", 0.0504, 0.3398, 0.7593], ["O", 0.8362, 0.4005, 0.6559], ["Zr", 0.3086, 0.2133, 0.8537], ["O", 0.7945, 0.5614, 0.7292], ["O", 0.3764, 0.8738, 0.4836], ["O", 0.7645, 0.7062, 0.5227], ["Zr", 0.7532, 0.5166, 0.5325], ["Zr", 0.9071, 0.3973, 0.719], ["Zr", 0.9719, 0.5007, 0.6173], ["Zr", 0.0939, 0.1489, 0.661], ["O", 0.5476, 0.7652, 0.9482], ["O", 0.8069, 0.1533, 0.6092], ["O", 0.2047, 0.9183, 0.6602], ["O", 0.7795, 0.1417, 0.5221], ["O", 0.1043, 0.3368, 0.6516], ["O", 0.2027, 0.6892, 0.5132], ["O", 0.0561, 0.138, 0.5908], ["Zr", 0.4696, 0.1824, 0.6419], ["O", 0.7633, 0.3488, 0.7562], ["O", 0.5412, 0.3276, 0.7567], ["O", 0.2601, 0.9591, 0.5684], ["O", 0.8586, 0.3922, 0.5719], ["O", 0.2079, 0.5415, 0.8542], ["O", 0.1836, 0.152, 0.4806], ["Zr", 0.4268, 0.8422, 0.914], ["O", 0.6774, 0.4846, 0.9411], ["O", 0.1216, 0.467, 0.5772], ["O", 0.843, 0.0088, 0.8754], ["O", 0.0859, 0.68, 0.6151], ["Zr", 0.6231, 0.4831, 0.7368], ["O", 0.8549, 0.7597, 0.6582], ["Zr", 0.6745, 0.1028, 0.897], ["O", 0.4355, 0.3533, 0.6218], ["Zr", 0.1055, 0.7173, 0.7761], ["O", 0.3022, 0.3413, 0.7107], ["O", 0.7667, 0.0728, 0.9518], ["O", 0.3829, 0.4041, 0.9651], ["Zr", 0.6755, 0.2041, 0.7893], ["O", 0.6179, 0.5765, 0.4815], ["O", 0.015, 0.5266, 0.6869], ["Zr", 0.2533, 0.3565, 0.6089], ["Zr", 0.8255, 0.9274, 0.815], ["O", 0.4283, 0.3317, 0.8801], ["O", 0.5517, 0.5259, 0.6795], ["O", 0.3623, 0.7224, 0.6027], ["Zr", 0.7876, 0.103, 0.6746], ["O", 0.3728, 0.5047, 0.5646], ["O", 0.8451, 0.1242, 0.7878], ["O", 0.1202, 0.159, 0.8242], ["O", 0.3139, 0.0728, 0.7835], ["Zr", 0.5951, 0.9341, 0.715], ["Zr", 0.8782, 0.6042, 0.8408], ["Zr", 0.3834, 0.2381, 0.7545], ["O", 0.9717, 0.6009, 0.8961], ["O", 0.3186, 0.0192, 0.8652], ["Zr", 0.7263, 0.3229, 0.609], ["O", 0.5328, 0.9987, 0.8959], ["Zr", 0.4883, 0.5739, 0.6207], ["Zr", 0.5915, 0.6636, 0.8375], ["O", 0.6434, 0.2304, 0.662], ["O", 0.9892, 0.2214, 0.9383], ["O", 0.0301, 0.7756, 0.7154], ["O", 0.7199, 0.5164, 0.8462]]}, "structure_after_r2scan": {"lattice_angstrom": [[11.115, 0.0, 0.0], [0.0, 11.115, 0.0], [0.0, 0.0, 30.38]], "sites_fractional": [["Ga", 0.0483, 0.0401, 0.4568], ["Ga", 0.2733, 0.2628, 0.454], ["Ga", 0.9608, 0.4693, 0.4455], ["Ga", 0.2603, 0.7603, 0.4655], ["Ga", 0.4629, 0.9713, 0.4542], ["Ga", 0.7507, 0.2641, 0.4779], ["Ga", 0.5033, 0.4758, 0.4481], ["Ga", 0.6965, 0.7131, 0.4659], ["P", 0.1256, 0.3753, 0.4127], ["As", 0.3776, 0.1241, 0.4067], ["P", 0.1297, 0.8754, 0.4158], ["As", 0.3697, 0.622, 0.4145], ["P", 0.6358, 0.3565, 0.4097], ["As", 0.8765, 0.1355, 0.4205], ["P", 0.6198, 0.8665, 0.4171], ["As", 0.863, 0.6371, 0.4139], ["Ga", 0.0006, 0.2458, 0.3669], ["Ga", 0.2425, 0.9976, 0.3656], ["Ga", 0.0056, 0.7546, 0.3679], ["Ga", 0.2448, 0.5039, 0.3661], ["Ga", 0.5088, 0.2487, 0.3638], ["Ga", 0.7496, 0.0005, 0.371], ["Ga", 0.5012, 0.7454, 0.3676], ["Ga", 0.7432, 0.4977, 0.3662], ["P", 0.125, 0.125, 0.3201], ["As", 0.375, 0.375, 0.3201], ["P", 0.125, 0.625, 0.3201], ["As", 0.375, 0.875, 0.3201], ["P", 0.625, 0.125, 0.3201], ["As", 0.875, 0.375, 0.3201], ["P", 0.625, 0.625, 0.3201], ["As", 0.875, 0.875, 0.3201], ["Ga", 0.0044, 0.0, 0.2744], ["Ga", 0.2456, 0.25, 0.2744], ["Ga", 0.0044, 0.5, 0.2744], ["Ga", 0.2456, 0.75, 0.2744], ["Ga", 0.5044, 0.0, 0.2744], ["Ga", 0.7456, 0.25, 0.2744], ["Ga", 0.5044, 0.5, 0.2744], ["Ga", 0.7456, 0.75, 0.2744], ["P", 0.125, 0.375, 0.2287], ["As", 0.375, 0.125, 0.2287], ["P", 0.125, 0.875, 0.2287], ["As", 0.375, 0.625, 0.2287], ["P", 0.625, 0.375, 0.2287], ["As", 0.875, 0.125, 0.2287], ["P", 0.625, 0.875, 0.2287], ["As", 0.875, 0.625, 0.2287], ["Ga", 0.0044, 0.25, 0.1829], ["Ga", 0.2456, 0.0, 0.1829], ["Ga", 0.0044, 0.75, 0.1829], ["Ga", 0.2456, 0.5, 0.1829], ["Ga", 0.5044, 0.25, 0.1829], ["Ga", 0.7456, 0.0, 0.1829], ["Ga", 0.5044, 0.75, 0.1829], ["Ga", 0.7456, 0.5, 0.1829], ["P", 0.125, 0.125, 0.1372], ["As", 0.375, 0.375, 0.1372], ["P", 0.125, 0.625, 0.1372], ["As", 0.375, 0.875, 0.1372], ["P", 0.625, 0.125, 0.1372], ["As", 0.875, 0.375, 0.1372], ["P", 0.625, 0.625, 0.1372], ["As", 0.875, 0.875, 0.1372], ["Ga", 0.0036, 0.0029, 0.0942], ["Ga", 0.2513, 0.2465, 0.0898], ["Ga", 0.9997, 0.5023, 0.0875], ["Ga", 0.2473, 0.7442, 0.0932], ["Ga", 0.5014, 0.0105, 0.0896], ["Ga", 0.7408, 0.2536, 0.0908], ["Ga", 0.506, 0.5011, 0.0887], ["Ga", 0.7466, 0.7465, 0.0903], ["P", 0.125, 0.363, 0.0428], ["As", 0.3819, 0.1366, 0.0378], ["P", 0.1263, 0.8743, 0.0536], ["As", 0.368, 0.6244, 0.0421], ["P", 0.6279, 0.3768, 0.0411], ["As", 0.8768, 0.128, 0.0483], ["P", 0.6241, 0.8803, 0.0462], ["As", 0.87, 0.6289, 0.0388], ["Ga", 0.0298, 0.2087, 0.9992], ["Ga", 0.2411, 0.9902, 0.0057], ["Ga", 0.9967, 0.7818, 0.0035], ["Ga", 0.2547, 0.4756, 0.9978], ["Ga", 0.4965, 0.2867, 0.9865], ["Ga", 0.7691, 0.9839, 0.0042], ["Ga", 0.4758, 0.7842, 0.0041], ["Ga", 0.7672, 0.4744, 0.9914], ["O", 0.4175, 0.8721, 0.6815], ["O", 0.9006, 0.7409, 0.7902], ["O", 0.0883, 0.7585, 0.9554], ["Zr", 0.0152, 0.8255, 0.6485], ["O", 0.5538, 0.597, 0.7775], ["Zr", 0.1285, 0.6812, 0.9013], ["O", 0.7191, 0.8432, 0.7469], ["O", 0.9923, 0.9589, 0.7924], ["O", 0.927, 0.8701, 0.5904], ["O", 0.4761, 0.1651, 0.8152], ["Zr", 0.3414, 0.8863, 0.6194], ["O", 0.9473, 0.0017, 0.6641], ["O", 0.2094, 0.8498, 0.7712], ["O", 0.2635, 0.5128, 0.6462], ["O", 0.074, 0.9623, 0.8902], ["O", 0.3951, 0.3656, 0.48], ["O", 0.8998, 0.9014, 0.9783], ["Zr", 0.3215, 0.4731, 0.8992], ["O", 0.7213, 0.926, 0.561], ["Zr", 0.1797, 0.0972, 0.5481], ["Zr", 0.4621, 0.3517, 0.5441], ["O", 0.6469, 0.0105, 0.8216], ["Zr", 0.1797, 0.4657, 0.7018], ["Zr", 0.2896, 0.9516, 0.7258], ["O", 0.6583, 0.0839, 0.7314], ["O", 0.6837, 0.2453, 0.8562], ["O", 0.4163, 0.0992, 0.7033], ["O", 0.5942, 0.7008, 0.6108], ["Zr", 0.7567, 0.7659, 0.5942], ["Zr", 0.8366, 0.7208, 0.7244], ["O", 0.2939, 0.252, 0.5519], ["O", 0.1973, 0.5769, 0.7514], ["O", 0.5111, 0.0695, 0.4998], ["O", 0.8505, 0.4117, 0.4849], ["O", 0.3101, 0.6814, 0.9106], ["Zr", 0.4603, 0.9777, 0.8231], ["O", 0.1669, 0.5035, 0.9439], ["O", 0.5803, 0.2379, 0.936], ["O", 0.9596, 0.3797, 0.8582], ["O", 0.2572, 0.1619, 0.6318], ["O", 0.9117, 0.4173, 0.9716], ["Zr", 0.6032, 0.0585, 0.5513], ["O", 0.4904, 0.5378, 0.8778], ["O", 0.1404, 0.0855, 0.7218], ["O", 0.7382, 0.7489, 0.8449], ["O", 0.1118, 0.0681, 0.9788], ["O", 0.0174, 0.0157, 0.5164], ["Zr", 0.8888, 0.0328, 0.5627], ["Zr", 0.0038, 0.1386, 0.7685], ["O", 0.1866, 0.3207, 0.8858], ["O", 0.4577, 0.902, 0.7632], ["Zr", 0.1471, 0.9588, 0.8306], ["O", 0.6345, 0.3512, 0.5127], ["O", 0.2719, 0.3157, 0.8015], ["Zr", 0.1049, 0.4018, 0.8199], ["O", 0.6028, 0.4639, 0.5823], ["O", 0.4686, 0.7985, 0.8488], ["O", 0.6844, 0.9467, 0.66], ["Zr", 0.2071, 0.6187, 0.572], ["O", 0.8346, 0.5981, 0.5878], ["O", 0.4723, 0.0163, 0.6047], ["Zr", 0.0147, 0.395, 0.9205], ["Zr", 0.6062, 0.39, 0.8917], ["O", 0.9987, 0.5465, 0.7986], ["Zr", 0.9569, 0.0273, 0.9303], ["O", 0.5605, 0.2192, 0.5793], ["O", 0.1096, 0.7703, 0.842], ["O", 0.3535, 0.8905, 0.9765], ["O", 0.9202, 0.1987, 0.7047], ["O", 0.04, 0.3338, 0.7581], ["O", 0.8211, 0.3896, 0.6559], ["Zr", 0.2999, 0.2059, 0.8535], ["O", 0.7793, 0.5515, 0.7287], ["O", 0.3696, 0.8676, 0.4839], ["O", 0.7546, 0.6992, 0.5234], ["Zr", 0.74, 0.51, 0.5325], ["Zr", 0.8916, 0.3883, 0.7186], ["Zr", 0.9573, 0.4915, 0.6172], ["Zr", 0.0813, 0.1365, 0.6608], ["O", 0.5409, 0.7565, 0.9488], ["O", 0.7963, 0.1442, 0.6092], ["O", 0.189, 0.9108, 0.6603], ["O", 0.763, 0.1356, 0.5215], ["O", 0.0894, 0.3236, 0.6518], ["O", 0.1931, 0.6805, 0.5129], ["O", 0.0425, 0.1226, 0.5911], ["Zr", 0.4566, 0.1733, 0.6417], ["O", 0.7496, 0.34, 0.757], ["O", 0.5281, 0.3153, 0.7556], ["O", 0.2434, 0.947, 0.5685], ["O", 0.8465, 0.3836, 0.5721], ["O", 0.1964, 0.5333, 0.8546], ["O", 0.1746, 0.1451, 0.4809], ["Zr", 0.4194, 0.8336, 0.9151], ["O", 0.6765, 0.4721, 0.9413], ["O", 0.1078, 0.4575, 0.5775], ["O", 0.8328, 0.9973, 0.8755], ["O", 0.0696, 0.6716, 0.6142], ["Zr", 0.6083, 0.4729, 0.7367], ["O", 0.8409, 0.7504, 0.6583], ["Zr", 0.6647, 0.0931, 0.897], ["O", 0.4208, 0.3441, 0.6222], ["Zr", 0.0912, 0.708, 0.7762], ["O", 0.2899, 0.3266, 0.709], ["O", 0.7603, 0.0669, 0.9516], ["O", 0.3787, 0.4006, 0.9651], ["Zr", 0.6629, 0.1956, 0.7893], ["O", 0.6092, 0.5727, 0.4819], ["O", 0.0006, 0.5152, 0.6866], ["Zr", 0.2389, 0.3475, 0.6099], ["Zr", 0.8141, 0.9212, 0.8152], ["O", 0.4198, 0.3242, 0.8797], ["O", 0.5357, 0.5197, 0.68], ["O", 0.3461, 0.7123, 0.604], ["Zr", 0.7748, 0.0938, 0.6747], ["O", 0.3593, 0.4971, 0.5656], ["O", 0.8333, 0.1147, 0.7892], ["O", 0.1101, 0.15, 0.8232], ["O", 0.3035, 0.0619, 0.7829], ["Zr", 0.5788, 0.9277, 0.7142], ["Zr", 0.8657, 0.5993, 0.8416], ["Zr", 0.3702, 0.2265, 0.7537], ["O", 0.9629, 0.5908, 0.8962], ["O", 0.3073, 0.0125, 0.8643], ["Zr", 0.7138, 0.313, 0.6082], ["O", 0.5219, 0.9902, 0.8967], ["Zr", 0.4757, 0.5673, 0.621], ["Zr", 0.5795, 0.6543, 0.8379], ["O", 0.6302, 0.2214, 0.6615], ["O", 0.9842, 0.2137, 0.9378], ["O", 0.0166, 0.7629, 0.7152], ["O", 0.7102, 0.5085, 0.8466]]}, "definitions": "The barrier for holes is the channel's valence edge less the insulator's, and that for electrons is the insulator's conduction edge less the channel's. By our own rule, the glass's valence edge passes over one filled level for every 20 anions, which in oxides usually puts it 0.2 to 0.7 eV under the highest, and with nitrogen can put it further. Its conduction edge passes over up to as many empty levels that are spread over fewer than ten atoms.", "run_times": ["r²SCAN and HSE06 on the channel's crystal in our DFT code (8 atoms): 49 s on 16 vCPUs (AMD EPYC).", "melt, quench and vibrations of the glass with PET-MAD, 6 runs (99 atoms): 888 to 1,535 s each on 4 vCPUs (AMD EPYC, Intel Xeon).", "r²SCAN relaxation of the glass in our DFT code, 6 runs (99 atoms): 70 to 394 s each on 16 vCPUs (AMD EPYC, Intel Xeon).", "levels of the glass in our DFT code, once with HSE06 and twice with dielectric-dependent PBE0, 6 runs (99 atoms): 195 to 486 s each on 16 vCPUs (AMD EPYC, Intel Xeon).", "melt and quench of the insulator on the channel with PET-MAD, 10 runs (220 atoms): 690 to 1,530 s each on 16 vCPUs (AMD EPYC, Intel Xeon).", "r²SCAN relaxation of the stack in our DFT code, 10 runs (220 atoms): 178 to 397 s each on 16 vCPUs (AMD EPYC, Intel Xeon)."]}